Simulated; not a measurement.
{"what": "The passage of one Ir atom through monolayer 1H-WS₂ with a vacancy of one W and three of its S neighbours (cut from the upper face).", "series": ["Metals through monolayer 1H-WS₂ with a vacancy of one W and three of its S neighbours (cut from the upper face) (the metal changes)", "Ir through openings in monolayer 1H-WS₂ (the opening changes)"], "method": "Plane-wave PAW DFT in our DFT code, with a smooth cutoff about 570 eV, Gaussian smearing of 0.01 eV, a dipole correction and a search for lower electronic states at each minimum and top. Structures, and every value that names no other method, are from r²SCAN+rVV10 on Γ alone, at its own lattice constant. The values of HSE06+rVV10, rev-vdW-DF2, RPBE are single points at those structures, and not their own minima or saddles. HSE06's rVV10 has our DFT code's own fitted damping. RPBE has no dispersion. Each value under energies includes the change that r²SCAN+rVV10 gave on a Γ-centred 3×3 k-mesh. The periodic cell is neutral, with one guest, and the sheet free-standing, with no substrate, metal film or field. Energies are static, with no zero-point or thermal terms, and with collinear spin and no spin–orbit coupling.", "search": "The learned potential PET-MAD-S 1.6 proposed the structures: it dropped the atom on up to ten spots of each face (or of one, where they're alike) and put it at 16 random places in the sheet, all within 2.4 Å of the defect's middle. The minima and tops given here were then relaxed in r²SCAN+rVV10, with every atom free and the cell fixed, the tops by a climbing elastic band. The atom was also dropped into the widest channel in r²SCAN+rVV10 itself. The path is the lowest over all those hops, which may be joined through copies by symmetry. Hops that looked far lower than the highest weren't climbed. No path was tried on which the atom stays behind in place of one of the sheet's, so a lower route may exist.", "lab_check": "The barriers are unchecked, as we found no measured one for a metal's passage through a known opening. Against related measurements, mostly on supported sheets or bulk crystals, r²SCAN+rVV10 missed two of our marks. Taking a top under the free atom's energy plus 0.3 eV as passable, it gave 4 of 5 reported outcomes (3 of them inferred with DFT's help), but not the only one that was blocked, Au at bilayer silica. For K on graphene it gave a binding 46% (0.46 eV) stronger, and a height just over 7% lower, than those on graphite, against marks of 25% and 7%. It met our marks on 6 bond lengths in graphene's holes (1.2% off on average; 4 are EXAFS fits of N-doped carbon powders) and on adatoms' sites and magnetism (5 of 6 right, but not Co's site).", "known_errors": "The search can miss a lower path or minimum. A second one, with other random starts and twice the effort, moved 5 of 58 random cases' barriers by over 0.1 eV: one down by 0.4 eV (53%), and four up by 8 to 14%. Another learned potential led DFT to a barrier over 0.1 eV lower in 2 of 27 (by 4 to 5%), and to such a deeper minimum in 1 of 28 (by 7% of its binding). Cells about twice as large moved 10 barriers by 0.05 eV on average (1.5% of their mean, but 45% of the smallest), and their binding energies by up to 7%, though the cases that depend most on the k-mesh weren't among them. In 4 cases VASP, on the same structures, differed by up to 0.02 eV in the barrier (at most 8%) and up to 0.13 eV in the binding energy (29% of that one).", "definitions": "A minimum counts if the guest has pulled none of the sheet's atoms from its place and lies within 3.2 Å of the defect's axis, or else only where no other was found. A landing is the lowest such one that an atom dropped from that side relaxed into, which can lie within the sheet, or at which the proposed paths stopped at over 2.1 Å from the middle on that side, if the way from there has the same top. A barrier is the path's top over that landing, so it leaves out the energy to get away again afterwards. The binding energy is the free atom's and the empty sheet's, less that of the deepest minimum that counts, which needn't lie on the path. A height is over the sheet's middle plane, as that lies about the atom. The solid metal is fcc Ir.", "empty_sheet": {"cell": "W26S51", "unstrained_lattice_constant_A": 3.17, "faces_are_alike": false, "widest_straight_channel_radius_to_the_nuclei_A": 1.7, "cell_moment_muB": {"r²SCAN+rVV10": 0.0, "HSE06+rVV10": 0.0, "rev-vdW-DF2": 0.0, "RPBE": 0.0}, "highest_filled_and_lowest_empty_level_from_the_upper_vacuum_eV": {"r²SCAN+rVV10": [-5.67, -4.69], "HSE06+rVV10": [-5.92, -4.55]}, "about": "This is the lowest form that was found from starts near the plain cut. One whose atoms have hopped to other sites could be lower.", "largest_move_as_the_opening_relaxed_A": 2.45, "rebuilt": "Its lowest form that was found, which is used here, has moved one S from a height of -1.6 to 0.8 Å."}, "free_atom_moment_muB": {"r²SCAN+rVV10": 3.0, "HSE06+rVV10": 3.0, "rev-vdW-DF2": 3.0, "RPBE": 3.0}, "outcome": "From above the atom relaxes as far as it does from below, so no barrier was found on the way in. What holds it back is the depth of its minimum. In r²SCAN+rVV10 the opening holds the atom 5.5 eV more tightly than the perfect sheet does, so getting away costs more than passing.", "energies": {"barrier_from_above_eV": {"r²SCAN+rVV10": 0.0}, "barrier_from_below_eV": {"r²SCAN+rVV10": 0.0}, "binding_energy_eV": {"r²SCAN+rVV10": 8.26, "HSE06+rVV10": 8.16, "rev-vdW-DF2": 8.49, "RPBE": 7.45}, "deepest_minimum_over_the_solid_metal_eV": {"r²SCAN+rVV10": -0.68}, "deepest_minimum_over_an_adatom_on_the_perfect_sheet_eV": {"r²SCAN+rVV10": -5.45, "HSE06+rVV10": -5.47, "rev-vdW-DF2": -5.41, "RPBE": -5.39}}, "agreement": {"binding_energy": "The 4 functionals span 1.04 eV (13% of r²SCAN+rVV10's value), and agree on the sign."}, "landing_from_above": {"height_A": -0.38, "nearest_neighbours_A": {"S": [2.3, 2.31, 2.31], "W": [2.85, 2.85, 3.14, 3.14]}, "guest_hirshfeld_moment_muB": 0.07, "guest_bader_charge_e": -0.18, "largest_move_of_a_sheet_atom_A": 0.74, "cell_moment_muB": {"r²SCAN+rVV10": 1.0, "HSE06+rVV10": 1.0, "rev-vdW-DF2": 1.0, "RPBE": 1.0}, "highest_filled_and_lowest_empty_level_from_the_upper_vacuum_eV": {"r²SCAN+rVV10": [-5.58, -5.24], "HSE06+rVV10": [-5.84, -5.17]}}, "structures": {"about": "Cartesian positions in Å, from r²SCAN+rVV10, of the guest and of 24 of the sheet's atoms about its way.", "cell": [[14.265, 8.236, 0.0], [-14.265, 8.236, 0.0], [0.0, 0.0, 17.0]], "empty": ["W 3.17 0.02 -0.01", "S 4.71 -0.87 1.56", "S 4.72 -0.92 -1.58", "S -2.96 1.71 1.44", "S -3.17 1.83 -1.69", "S 1.16 -0.67 0.84", "W -1.57 2.78 -0.19", "S 0.06 1.61 -1.25", "S -1.55 4.51 1.47", "W 1.62 2.80 -0.10", "S 3.09 1.85 1.53", "S 3.17 1.78 -1.62", "S 1.56 4.56 1.51", "S 1.63 4.58 -1.64", "W -1.62 -2.80 -0.10", "S -0.05 -3.60 1.53", "S 0.05 -3.64 -1.62", "W 1.57 -2.75 -0.01", "S 3.10 -3.64 1.56", "S 3.16 -3.63 -1.58", "S -3.17 -3.63 1.51", "S -4.68 -0.91 1.47", "W -3.19 -0.04 -0.19", "S -1.36 -0.86 -1.25"], "landing_from_above": ["Ir 0.23 -0.13 -0.33", "W 3.05 -0.01 0.03", "S 4.69 -0.87 1.58", "S 4.65 -0.92 -1.53", "S -2.97 1.71 1.44", "S -3.14 1.81 -1.67", "S 1.39 -0.80 1.54", "W -1.49 2.70 -0.17", "S 0.06 1.72 -1.70", "S -1.52 4.47 1.47", "W 1.50 2.73 -0.11", "S 3.05 1.84 1.52", "S 3.12 1.77 -1.59", "S 1.53 4.51 1.49", "S 1.61 4.55 -1.65", "W -1.62 -2.66 -0.11", "S -0.07 -3.56 1.52", "S 0.03 -3.59 -1.59", "W 1.54 -2.63 0.03", "S 3.10 -3.63 1.58", "S 3.12 -3.57 -1.53", "S -3.14 -3.58 1.49", "S -4.63 -0.92 1.47", "W -3.08 -0.06 -0.17", "S -1.46 -0.91 -1.70"]}, "run_times": ["relaxation with r²SCAN+rVV10 in our DFT code (3 atoms): 5 s on 8 vCPUs (AMD EPYC).", "starting structures, relaxed by the learned potential PET-MAD-S 1.6 (77 atoms): 60 s on 4 vCPUs (AMD EPYC).", "r²SCAN+rVV10 relaxations in our DFT code, with searches for lower electronic states, 29 runs (77 to 78 atoms): 67 to 2,257 s each on 16 vCPUs (AMD EPYC, Intel Xeon).", "a search for resting places and paths, by the learned potential PET-MAD-S 1.6 (78 atoms): 360 s on 8 vCPUs (AMD EPYC).", "single points in our DFT code, with searches for lower electronic states, by r²SCAN+rVV10, rev-vdW-DF2, RPBE, 4 runs (1 to 78 atoms): 139 to 953 s each on 16 vCPUs (AMD EPYC, Intel Xeon).", "HSE06+rVV10 single point in our DFT code, started from r²SCAN+rVV10's, with searches for lower electronic states, 4 runs (1 to 78 atoms): 32 to 78 s each on one H200.", "r²SCAN+rVV10 relaxation of the solid metal in our DFT code (1 atoms): 9 s on 8 vCPUs (AMD EPYC)."]}